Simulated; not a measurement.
{"formula": "Al2O3", "space_group": "P-31c", "property": "orbital make-up of the electronic states", "method": {"name": "r²SCAN, with Löwdin's projections of the states", "program": "our DFT code", "known_error": "In our tests on 61 crystals, our DFT code and VASP agreed within 0.05 eV on a centre and 1 point on a share nine times in ten, but another choice of orbitals often changes a share by 10 to 60% of itself, and typically moves a centre by 0.1 eV, or by 0.3 for an early metal's d and 0.7 for a metal's p."}, "notes": ["Our DFT code projects the states on free atoms' orbitals, made orthogonal by Löwdin's method, and our own script averages over energy, so counts and shares are approximate.", "A shell's centre is the mean energy of the middle 80% of its filled states, over all its element's atoms, and its marks are the means around their 10% and 90% points. Its count includes its share of the bonds, so a formally empty shell has one too.", "What a shell has below the lowest energy that is counted, as in the 2s bands of N, O and F, is left out, so its count can be short.", "Energies are from the valence-band top, and states are counted down to −12 eV. A shell may have gaps between its marks, so its centre is a mean and needn't be a level. Weight in a distant band can pull a mark far out, and the centre too.", "The shares of the highest filled and the lowest empty state are means over any states that are degenerate with them. Those within 0.3 eV can differ, since a flatter band nearby can outweigh that state.", "The remaining notes are on the crystal's structure and ground state.", "The gap in r²SCAN is typically 20 to 30% too narrow, by our tests."], "caution": "Some of these results are doubtful; see the notes after them.", "structure": {"cell": {"a": 4.798, "c": 8.977}, "sites": [["Al", "2b", 0, 0, 0], ["Al", "2c", "1/3", "2/3", 0.25], ["Al", "4f", "1/3", "2/3", 0.5372], ["O", "12i", 0.0315, 0.3551, 0.112]], "relaxed_in": "r²SCAN", "starting_structure": "a calculated one from the Alexandria database"}, "values": {"filled_shells": {"Al 3p": {"electrons_per_atom": 0.7, "centre_eV": -3.64, "lower_mark_eV": -5.6, "upper_mark_eV": -1.5}, "O 2p": {"electrons_per_atom": 5.2, "centre_eV": -2.48, "lower_mark_eV": -5.4, "upper_mark_eV": -0.5}}, "shares_within_0.3_eV_of_the_valence_band_top_percent": {"O 2p": 97, "Al 3p": 1, "the rest": 2}, "shares_within_0.3_eV_of_the_conduction_band_bottom_percent": {"Al 3p": 9, "O 2p": 2, "the rest": 89}, "shares_of_the_highest_filled_state_percent": {"O 2p": 98, "Al 3p": 1, "the rest": 1}, "shares_of_the_lowest_empty_state_percent": {"Al 3p": 4, "the rest": 96}}, "ground_state": {"method": "r²SCAN", "program": "our DFT code", "energy_above_hull_meV_per_atom": 86, "magnetic_order": "none"}, "notes_on_the_results": {"notes": ["The rest of the states lies in shells that aren't named, such as most elements' outer s, or in no orbital, as between the atoms. At the conduction-band bottom it is so large that the named shells are a poor description.", "The remaining notes are on the crystal's structure and ground state.", "The crystal lies 86 meV per atom above another structure of this formula, a measured one (COD 2300448) in space group R-3c."]}, "run_times": {"this_property": ["Our DFT code, r²SCAN single point with density of states (20 atoms, 108 k-points, 1,183-point k-mesh for the density of states): 8 s on 16 vCPUs (AMD EPYC)."]}}